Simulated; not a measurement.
{"subject": "Diffusion of one Sn adatom on bare tetragonal W₂N(001), of the β-Mo₂N type", "series": ["Adatoms on bare tetragonal W₂N(001), of the β-Mo₂N type, in which the adatom changes", "Sn adatoms on bare faces of compounds and semiconductors, in which the substrate changes"], "substrate": "The cell has W₆₄N₃₂ and one adatom, in 12.10 × 12.10 Å at 90°, and is 21.8 Å high. The slab was cut from the bulk crystal, with 4 atomic layers. The lowest 2 are held at the bulk's places. The best arrangements from annealing with the learned potential PET-MAD-S were at most 0.01 eV lower in DFT. Its lattice constants are r²SCAN+rVV10's. This ordered crystal is a model of the cubic phase, whose N atoms are disordered. So a structure in which the slab's atoms have moved far can count some of that gain as binding. The clean slab was relaxed in each semilocal method, also from one random shake, which found nothing lower by over 0.02 eV.", "method": {"rev-vdW-DF2": "Plane-wave PAW in the DFT code, with a cutoff of 510 eV (the middle of a smooth one), 3 × 3 k-points centred on Γ, Gaussian smearing of 0.15 eV extrapolated to zero, and a dipole correction. Sites and saddles were run without spin, unless a test of each found a lower magnetic state. Each site and saddle is converged to 0.03 eV/Å on DFT's own forces, and each saddle's DFT curvature along its path is negative or nearly zero, unless a doubt says otherwise. Forces had an SCF tolerance of 1e-6 eV an atom, which is looser than the default. Each energy had the default, and the program's search for lower electronic states. In a magnetic slab that search keeps the order of the slab's moments.", "r²SCAN+rVV10": "Converged in the same way in the same cell, with a cutoff of 510 eV. Its points began at rev-vdW-DF2's, and it had no search of its own for other sites or paths.", "RPBE": "Converged in the same way in the same cell, with a cutoff of 510 eV. Its points began at rev-vdW-DF2's, and it had no search of its own for other sites or paths.", "search": "The learned potential PET-MAD-S v1.6.0 and then PET-OMAD-S v1.0.0, corrected to this case's 20 rev-vdW-DF2 points, proposed the structures. From 9 unlike places it found 2 sites and traced 1 path between sites. Exchange with the surface's atoms isn't covered. Every energy here is DFT's, but which sites a saddle joins, and the stability of each point in other directions, rest on that corrected potential.", "left_out": "The energies have no zero-point or thermal part, and no spin–orbit coupling. The cell is neutral, and the surface has no defects but those named."}, "known_errors": ["Against 87 measured barriers on flat faces, mostly of metals, r²SCAN+rVV10's median error is 26% (0.08 eV), more often too high than too low, which misses our mark of 20%. Between cases that share an adatom or a substrate and differ by over 0.1 eV, it has the right order in 169 of 186 pairs, with a mean error of 47% of the mean difference. The measurements have errors too, and those of different laboratories sometimes differ severalfold. Only 9 of them aren't on metals (Ge(001), Si(001), TiO2(110), graphene), and there the median error is 31% (0.09 eV), or 26% in PBEsol.", "Against 26 measured adsorption energies of metal atoms, nearly all on metals, r²SCAN+rVV10's median error is 26% (0.53 eV; always guessing the measured median gives 15%), and it binds too strongly in 21. That misses our mark of 10%.", "A harder search from other starts, begun on another potential, was made for 19 random cases of this sort (4 slower ones, on the less symmetric faces above all, had not ended, and may do worse). It changed 1 of 18 barriers by over 0.03 eV (+0.12 eV), and 3 more had a value in only one of the searches. Rearranged structures are only met by chance, and it met one over 0.1 eV below the usual search's lowest in 4 of those cases. In one its lowest site was 0.1 eV (3%) lower.", "Thicker or wider slabs of this sort weren't tried with an adatom."], "meanings": "An adsorption energy is from the clean slab and the free atom, and is negative where the atom binds. A barrier for hopping is the highest saddle on the lowest route that was found from the adatom's lowest site to a copy of it, less that site's energy. A structure counts as rearranged, and not as a site, if an atom of the slab has left its place, or if the adatom lies over 2 Å below where it would touch the slab from above (by covalent radii).", "doubts": ["Some of these results are doubtful; see the notes after them."], "energies_eV": {"barrier for hopping, in the easiest direction": {"rev-vdW-DF2": 1.191, "r²SCAN+rVV10": 1.314, "RPBE": 1.151}, "adsorption energy": {"rev-vdW-DF2": -4.65, "r²SCAN+rVV10": -4.942, "RPBE": -3.923}}, "agreement_between_methods": ["The barrier for hopping spans 0.163 eV among these 3 methods, or 13% of their mean size.", "The adsorption energy spans 1.019 eV among these 3 methods, or 23% of their mean size.", "They agree on the sign of each energy that more than one of them gives."], "rates_per_second": {"about": "At 25, 100, 250 and 400 °C, for crossing one copy of that saddle from the site that its barrier counts from, by transition-state theory with no tunnelling or recrossing. Every method takes rev-vdW-DF2's prefactors, which treat the adatom alone, on a held slab, as a quantum harmonic oscillator. The prefactors haven't been checked against measurements, and an error of 0.1 eV in a barrier changes a rate 49-fold at 25 °C and 5.6-fold at 400 °C.", "hopping, in the easiest direction": {"prefactor": "3.4e12, 3.3e12, 3.3e12, 3.3e12 (from vibrations of 2.6, 3.2 and 3.8 THz at the site, and 2.4 and 4.0 THz across the saddle)", "rev-vdW-DF2": "2.5e-8, 2.7e-4, 1.1e1, 4.0e3", "r²SCAN+rVV10": "2.1e-10, 6.0e-6, 7.3e-1, 4.8e2", "RPBE": "1.2e-7, 9.5e-4, 2.7e1, 8.0e3", "fastest_over_slowest": "5.7e2, 1.6e2, 37, 17"}}, "routes_in_rev-vdW-DF2": {"barrier for hopping, in the easiest direction": "Routes of this height span the whole plane. On the corrected potential one of them has 2 moves, of 3.0 and 3.0 Å, and advances by (-3.0, 3.0) Å."}, "sites_and_saddles_in_rev-vdW-DF2": {"lowest site": {"nearest_neighbours_A": "2 W at 2.85, 2 W at 2.92", "height_over_the_clean_slab's_outermost_atom_A": 1.7, "most_displaced_atom_of_the_slab": "N, by 0.08 Å", "adatom's_Bader_charge_e": -0.12, "adatom's_Hirshfeld_moment_muB": 0.0, "change_in_the_work_function_eV": 0.17, "atoms_around_the_adatom_A": "Sn 0.00 0.00 0.00; W -1.48 1.49 -1.93; W 1.49 -1.49 -1.93; W 1.49 1.49 -2.02; W -1.49 -1.49 -2.02; N -3.08 0.00 -1.76; N 3.08 0.00 -1.76; N 0.00 3.08 -1.76; N 0.00 -3.08 -1.76; W 0.00 0.00 -3.73"}, "saddle of the hop": {"energy_over_the_lowest_site_eV": 1.191, "nearest_neighbours_A": "1 N at 2.53, 1 W at 2.82, 1 W at 2.83", "height_over_the_clean_slab's_outermost_atom_A": 2.04, "most_displaced_atom_of_the_slab": "N, by 0.17 Å", "adatom's_Bader_charge_e": 0.15, "adatom's_Hirshfeld_moment_muB": 0.0, "change_in_the_work_function_eV": 0.0, "adatom's_rough_share_of_the_motion_along_the_path": 0.97, "atoms_around_the_adatom_A": "Sn 0.00 0.00 0.00; N -1.24 0.05 -2.20; W 0.41 1.64 -2.25; W 0.33 -1.49 -2.38; W -2.77 -1.53 -2.29; W -2.72 1.54 -2.39; N 1.85 -3.01 -2.06; N 1.88 3.12 -2.00"}, "other site 1": {"energy_over_the_lowest_site_eV": 0.945, "nearest_neighbours_A": "1 N at 2.26, 1 W at 3.06, 1 W at 3.07, 2 W at 3.09", "height_over_the_clean_slab's_outermost_atom_A": 1.87, "most_displaced_atom_of_the_slab": "N, by 0.39 Å", "adatom's_Bader_charge_e": 0.13, "adatom's_Hirshfeld_moment_muB": 0.0, "change_in_the_work_function_eV": -0.06, "atoms_around_the_adatom_A": "Sn 0.00 0.00 0.00; N 0.00 0.00 -2.26; W 1.58 1.58 -2.09; W -1.59 -1.59 -2.09; W -1.51 1.51 -2.23; W 1.51 -1.51 -2.23"}}, "clean_surface": {"work_function_eV": {"rev-vdW-DF2": 4.22, "r²SCAN+rVV10": 3.87, "RPBE": 3.7}, "top_layer's_d_band_centre_from_the_Fermi_level_eV": {"rev-vdW-DF2": {"W": -0.22}}, "largest_Hirshfeld_moment_of_an_atom_muB": {"rev-vdW-DF2": 0.0, "r²SCAN+rVV10": 0.42, "RPBE": 0.0}}, "free_atom": {"moment_muB": {"rev-vdW-DF2": 2.0, "r²SCAN+rVV10": 2.0, "RPBE": 2.0}, "has_fractional_occupations_in": ["rev-vdW-DF2"]}, "notes_on_the_results": {"doubts": ["The clean slab is magnetic in r²SCAN+rVV10 (up to 0.42 μB on an atom), but not in rev-vdW-DF2 and RPBE. That magnetism may be an error of the functional, which its values then carry."]}, "run_times": ["r²SCAN+rVV10 relaxation of a clean slab (96 atoms): 4,241 s on 16 vCPUs (AMD EPYC).", "rev-vdW-DF2 relaxation of a clean slab, 2 runs (96 atoms): 83 to 609 s each on 16 vCPUs (AMD EPYC).", "search for sites and paths on the learned potential PET-MAD-S v1.6.0 (97 atoms): 120 s on 8 vCPUs (AMD EPYC).", "rev-vdW-DF2 single points that steer the search in the DFT code, 3 runs (97 atoms): 127 to 1,151 s each on 16 vCPUs (AMD EPYC, Intel Xeon).", "search for sites and paths on the learned potential PET-OMAD-S v1.0.0, corrected to the DFT points so far, 3 runs (97 atoms): 120 to 216 s each on 8 vCPUs (AMD EPYC).", "rev-vdW-DF2 points that settle a minimum, and its search for lower states, in the DFT code, 2 runs (97 atoms): 598 to 1,181 s each on 16 vCPUs (AMD EPYC, Intel Xeon).", "rev-vdW-DF2 points that settle a saddle, and its search for lower states, in the DFT code (97 atoms): 576 s on 16 vCPUs (AMD EPYC).", "rev-vdW-DF2 single point of a clean slab, with the search for lower states, in the DFT code (96 atoms): 494 s on 16 vCPUs (AMD EPYC).", "rev-vdW-DF2 states of a free atom in the DFT code (1 atoms): 86 s on 8 vCPUs (AMD EPYC).", "rev-vdW-DF2 single points for the adatom's vibrations in the DFT code, 2 runs (97 atoms): 289 to 352 s each on 16 vCPUs (AMD EPYC).", "r²SCAN+rVV10 single point of a clean slab, with the search for lower states, in the DFT code (96 atoms): 2,862 s on 16 vCPUs (AMD EPYC).", "r²SCAN+rVV10 states of a free atom in the DFT code (1 atoms): 259 s on 8 vCPUs (AMD EPYC).", "r²SCAN+rVV10 points that settle a minimum, and its search for lower states, in the DFT code (97 atoms): 3,769 s on 32 vCPUs (Intel Xeon).", "r²SCAN+rVV10 points that settle a saddle, and its search for lower states, in the DFT code (97 atoms): 7,394 s on 32 vCPUs (Intel Xeon).", "RPBE relaxation of a clean slab, 2 runs (96 atoms): 103 to 472 s each on 16 vCPUs (AMD EPYC).", "RPBE single point of a clean slab, with the search for lower states, in the DFT code (96 atoms): 574 s on 16 vCPUs (AMD EPYC).", "RPBE states of a free atom in the DFT code (1 atoms): 86 s on 8 vCPUs (AMD EPYC).", "RPBE points that settle a minimum, and its search for lower states, in the DFT code (97 atoms): 803 s on 16 vCPUs (AMD EPYC).", "RPBE points that settle a saddle, and its search for lower states, in the DFT code (97 atoms): 654 s on 16 vCPUs (AMD EPYC)."]}